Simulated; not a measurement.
{"material": "amorphous Si₅₀Te₅₀ oxide", "nominal_atomic_percent": {"O": 66.67, "Si": 16.67, "Te": 16.67}, "how_its_cells_were_made": "The learned potential PET-MAD-S 1.6 cooled 6 melts of about 102 atoms (starting temperature 3400 to 4100 K) at 74 to 89 K/ps, with its pressure corrected to DFT's, to 45% of their starting temperature, and then to 300 K in a few ps. VASP, in r²SCAN+rVV10 without spin, then relaxed each glass's atoms and volume at 0 K. Springs kept the hot anions from pairing. So fast a quench leaves more disorder than a real glass has, and the composition may really crystallise or unmix.", "cell": "Number 2 of 6. One cell's values scatter about the glass's.", "atoms_in_the_cell": {"O": 68, "Si": 17, "Te": 17}, "structure": {"method": "A learned potential's quench, last relaxed in r²SCAN+rVV10 by our DFT code.", "cubic_cell_side_angstrom": 11.49, "positions_angstrom": {"O": [[3.74, 5.27, 9.06], [1.85, 11.39, 0.53], [9.03, 10.55, 10.11], [0.64, 5.1, 5.16], [4.43, 10.71, 0.69], [10.5, 5.18, 7.83], [2.08, 9.65, 7.52], [11.14, 8.51, 6.07], [9.16, 6.7, 5.91], [3.2, 6.74, 1.26], [7.53, 7.77, 7.83], [8.17, 6.52, 10.07], [4.72, 4.4, 4.8], [6.62, 11.33, 9.16], [1.2, 10.18, 4.93], [2.78, 9.32, 10.56], [9.92, 9.27, 4.16], [9.06, 4.28, 10.64], [5.58, 7.09, 5.1], [1.69, 3.85, 9.31], [6.46, 1.66, 4.91], [7.94, 3.02, 7.14], [2.88, 3.71, 6.96], [1.99, 8.95, 1.6], [5.17, 1.64, 11.4], [2.56, 5.18, 2.99], [7.9, 7.04, 1.08], [9.92, 5.95, 0.67], [9.38, 1.58, 10.9], [4.09, 2.68, 9.09], [1.26, 6.96, 8.48], [5.83, 6.03, 2.45], [10.67, 11.48, 4.24], [5.89, 0.74, 2.35], [6.97, 11.12, 0.24], [7.16, 5.02, 5.35], [5.66, 6.94, 9.45], [0.52, 6.92, 1.96], [10.1, 7.96, 8.48], [0.22, 1.52, 1.89], [1.31, 0.69, 7.0], [6.84, 8.6, 3.03], [1.83, 4.69, 0.41], [3.46, 8.97, 5.39], [3.47, 0.27, 9.98], [5.44, 5.56, 7.17], [10.06, 5.59, 3.44], [7.04, 8.94, 10.25], [10.98, 3.13, 3.81], [7.0, 4.8, 0.43], [3.01, 6.09, 5.62], [9.89, 3.34, 1.41], [4.28, 8.32, 2.98], [11.4, 9.15, 11.02], [5.32, 10.7, 6.72], [11.47, 3.04, 10.91], [2.62, 2.37, 11.26], [2.69, 0.78, 3.2], [3.74, 7.59, 7.77], [11.28, 0.18, 9.13], [4.41, 4.32, 1.12], [10.37, 1.82, 7.26], [9.12, 1.4, 2.83], [6.43, 3.41, 2.6], [10.6, 10.8, 6.64], [9.62, 4.16, 5.63], [9.86, 10.49, 1.55], [7.97, 0.33, 6.83]], "Si": [[11.27, 0.47, 7.54], [1.5, 3.47, 10.87], [3.11, 3.89, 8.53], [5.63, 5.52, 5.55], [10.76, 4.58, 4.52], [4.65, 6.37, 8.33], [8.38, 5.64, 11.45], [7.41, 10.51, 10.3], [3.02, 5.1, 1.43], [9.9, 3.08, 11.31], [11.03, 10.02, 5.2], [3.12, 10.76, 11.21], [10.41, 2.3, 2.54], [5.62, 0.34, 0.8], [5.95, 4.62, 1.62], [7.15, 7.57, 9.37], [3.87, 1.79, 10.42]], "Te": [[9.27, 8.37, 6.77], [11.01, 6.39, 9.09], [1.43, 8.19, 11.33], [2.37, 7.5, 2.86], [6.18, 7.7, 1.56], [2.1, 7.73, 6.8], [1.27, 11.46, 2.41], [6.16, 0.63, 7.46], [10.13, 7.02, 2.22], [8.41, 5.08, 6.84], [9.1, 10.92, 3.19], [2.58, 4.36, 5.1], [5.23, 8.85, 4.58], [10.49, 11.44, 10.9], [2.52, 10.88, 6.16], [8.9, 1.87, 6.03], [5.34, 2.16, 3.58]]}}, "density": {"method": "The volume that VASP's r²SCAN+rVV10 gave after the learned potential's quench.", "known_error": "It was 4% from the measured density (root mean square) in 45 oxide glasses and dense films.", "g_per_cm3": 4.09}, "thermal_conductivity": {"method": "Calculated by the harmonic theory of Allen and Feldman, in r²SCAN+rVV10 without spin, by our plane-wave PAW DFT code. That relaxed the cell's atoms again at its volume, to 0.003 eV/Å, and found its force constants by perturbation theory, at 500 eV and Γ. They were interpolated to 4×4×4 wavevectors, with the long-ranged forces of the Born charges. A mode's diffusivity sums its couplings to the others by the heat flux, and we gave that sum's delta function a Gaussian's standard deviation of 1.2 meV, which is four spacings of the lower half of the modes. The modes have Bose–Einstein statistics, and the structure is frozen at every temperature. Anharmonicity, the long free paths of sound waves, any electrons' heat and a film's interfaces are left out.", "known_error": "It usually reads low, and it failed its check on films. For about 55 bulk oxide glasses at room temperature, it gave a median 0.8 of the measured value, and 0.65 to 1.1 for eight in ten. About a quarter of those were measured as diffusivities, which we multiplied by our own heat capacities. For 19 oxide and nitride films the median was 0.8 too, but that range was 0.5 to 1.6, and it predicted the changes between one laboratory's films no better than assuming none. In–Zn and In–Ga–Zn oxides read 0.45 to 0.75, and no oxide of Hf or Zr could be checked. Other temperatures are nearly unchecked, and the cold values can be much lower still, as Si₃N₄'s was at 100 K.", "at_300_k_w_per_m_k": 0.567, "along_x_y_and_z_at_300_k_w_per_m_k": [0.621, 0.541, 0.539], "by_temperature_w_per_m_k": {"100 K": 0.324, "150 K": 0.421, "200 K": 0.486, "250 K": 0.532, "300 K": 0.567, "400 K": 0.615, "500 K": 0.644, "600 K": 0.663}}, "dielectric_response": {"method": "Perturbation theory in r²SCAN+rVV10 by our DFT code, on a shifted 2×2×2 mesh, with the ions' part from the harmonic modes at Γ. One soft mode can dominate that part in a cell.", "known_error": "These weren't themselves checked against measurements. In 356 oxide cells both constants were a median 2% above those of a method in VASP, whose static constant erred by about 25% against measured oxides. That one was 1.6 to 1.8 times too high for five of nine films with much La or Zr, and only 0.4 to 0.6 of the four highest measured constants, those of Nb₂O₅, SrTa₂O₆, LaLuO₃ and a bismuth borate.", "electronic_dielectric_constant": 3.31, "static_dielectric_constant": 10.5, "mean_born_charges_e": {"O": -1.89, "Si": 3.55, "Te": 4.02}}, "run_times": ["r²SCAN+rVV10 relaxation, perturbation theory with a field and Allen–Feldman sums in our DFT code (102 atoms): 623 s on 16 vCPUs (AMD EPYC)."]}